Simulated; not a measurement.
{"formula": "La3TiO6", "space_group": "Cmc2_1", "property": "infrared spectrum", "method": {"name": "r²SCAN+U (U = 1.4 eV on Ti), from the harmonic vibrations at Γ and the Born charges, with those charges from Berry phases, and with the electronic permittivity in HSE06", "program": "dft", "known_error": "In our tests of r²SCAN on 200 measured infrared and Raman lines of 41 crystals, half of the frequencies were within 1.6% and nine in ten within 7%, soft ones worst, but no intensity was compared with a measurement; none of those tests was on a magnet."}, "notes": ["In our tests HSE06's electronic permittivity was 5% below the measured one in MnO, and 7 to 25% below PBEsol+U's in four oxides.", "By symmetry, the optical modes are 13A2, seen in Raman spectra alone; and 16A1 + 12B1 + 16B2, seen in both Raman and infrared spectra.", "Only a few kinds of bond are examined in naming a mode's motion, so it may also stretch others.", "The lines are at their harmonic, transverse frequencies, and a negative one is imaginary. Stability away from Γ wasn't calculated. Intensities are areas, averaged over directions and for a mole of the formula as it's written. A relative one has the largest as 100, and is null where symmetry forbids the line. Brackets give the direction of the field that is absorbed. Only the main shares of the kinetic energy are given.", "The remaining notes are on the crystal's structure and ground state.", "r²SCAN+U can choose the wrong magnetic order, or give one to a crystal that really has none.", "A U can give moments to a compound with one d electron that really has none, as it does the metal SrVO₃, and VO₂, whose ions really pair."], "caution": "Some of these results are doubtful; see the notes after them.", "values": {"infrared_active_lines": 44, "strongest_line_cm-1": null, "as_calculated_for_the_unstable_structure": {"strongest_line_cm-1": 414, "its_intensity_km_per_mol": 979, "total_intensity_km_per_mol": 10378, "highest_polar_longitudinal_frequency_cm-1": 665, "lines": [{"frequency_cm-1": -63, "symmetry": "B1 (∥ a)", "relative_intensity": 44, "raman_active": true, "kinetic_energy": "La 63%, Ti 25%"}, {"frequency_cm-1": -29, "symmetry": "A2", "relative_intensity": null, "raman_active": true, "kinetic_energy": "La 64%, Ti 34%"}, {"frequency_cm-1": 64, "symmetry": "A1 (∥ c)", "relative_intensity": 14, "raman_active": true, "kinetic_energy": "La 58%, O 28%"}, {"frequency_cm-1": 96, "symmetry": "A2", "relative_intensity": null, "raman_active": true, "kinetic_energy": "La 94%"}, {"frequency_cm-1": 97, "symmetry": "B1 (∥ a)", "relative_intensity": 0, "raman_active": true, "kinetic_energy": "La 94%"}, {"frequency_cm-1": 104, "symmetry": "B2 (∥ b)", "relative_intensity": 1, "raman_active": true, "kinetic_energy": "La 93%"}, {"frequency_cm-1": 107, "symmetry": "A1 (∥ c)", "relative_intensity": 0, "raman_active": true, "kinetic_energy": "La 85%"}, {"frequency_cm-1": 116, "symmetry": "A2", "relative_intensity": null, "raman_active": true, "kinetic_energy": "La 81%"}, {"frequency_cm-1": 121, "symmetry": "A1 (∥ c)", "relative_intensity": 0, "raman_active": true, "kinetic_energy": "La 95%"}, {"frequency_cm-1": 127, "symmetry": "B2 (∥ b)", "relative_intensity": 0, "raman_active": true, "kinetic_energy": "La 89%"}, {"frequency_cm-1": 140, "symmetry": "A2", "relative_intensity": null, "raman_active": true, "kinetic_energy": "La 87%"}, {"frequency_cm-1": 145, "symmetry": "A1 (∥ c)", "relative_intensity": 23, "raman_active": true, "kinetic_energy": "O 47%, Ti 30%, La 23%"}, {"frequency_cm-1": 145, "symmetry": "B2 (∥ b)", "relative_intensity": 14, "raman_active": true, "kinetic_energy": "La 54%, O 25%, Ti 21%"}, {"frequency_cm-1": 149, "symmetry": "B1 (∥ a)", "relative_intensity": 73, "raman_active": true, "kinetic_energy": "O 63%, La 28%"}, {"frequency_cm-1": 160, "symmetry": "A2", "relative_intensity": null, "raman_active": true, "kinetic_energy": "La 42%, O 41%, Ti 17%"}, {"frequency_cm-1": 162, "symmetry": "B2 (∥ b)", "relative_intensity": 73, "raman_active": true, "kinetic_energy": "O 49%, La 36%, Ti 15%"}, {"frequency_cm-1": 164, "symmetry": "A1 (∥ c)", "relative_intensity": 6, "raman_active": true, "kinetic_energy": "O 74%, La 15%"}, {"frequency_cm-1": 172, "symmetry": "B1 (∥ a)", "relative_intensity": 27, "raman_active": true, "kinetic_energy": "La 52%, O 28%, Ti 20%"}, {"frequency_cm-1": 177, "symmetry": "B2 (∥ b)", "relative_intensity": 6, "raman_active": true, "kinetic_energy": "La 64%, Ti 26%"}, {"frequency_cm-1": 186, "symmetry": "B2 (∥ b)", "relative_intensity": 14, "raman_active": true, "kinetic_energy": "O 47%, La 37%, Ti 16%"}, {"frequency_cm-1": 188, "symmetry": "A2", "relative_intensity": null, "raman_active": true, "kinetic_energy": "O 76%", "motion": "turns TiO₄ groups"}, {"frequency_cm-1": 200, "symmetry": "B1 (∥ a)", "relative_intensity": 54, "raman_active": true, "kinetic_energy": "O 56%, La 36%"}, {"frequency_cm-1": 205, "symmetry": "A1 (∥ c)", "relative_intensity": 36, "raman_active": true, "kinetic_energy": "La 41%, O 34%, Ti 25%"}, {"frequency_cm-1": 222, "symmetry": "A1 (∥ c)", "relative_intensity": 0, "raman_active": true, "kinetic_energy": "La 81%"}, {"frequency_cm-1": 233, "symmetry": "B1 (∥ a)", "relative_intensity": 32, "raman_active": true, "kinetic_energy": "O 55%, La 26%, Ti 19%"}, {"frequency_cm-1": 240, "symmetry": "A1 (∥ c)", "relative_intensity": 17, "raman_active": true, "kinetic_energy": "O 82%", "motion": "stretches La–O"}, {"frequency_cm-1": 243, "symmetry": "A2", "relative_intensity": null, "raman_active": true, "kinetic_energy": "O 87%", "motion": "turns TiO₄ groups"}, {"frequency_cm-1": 249, "symmetry": "B2 (∥ b)", "relative_intensity": 52, "raman_active": true, "kinetic_energy": "O 47%, La 35%, Ti 18%"}, {"frequency_cm-1": 265, "symmetry": "B1 (∥ a)", "relative_intensity": 2, "raman_active": true, "kinetic_energy": "O 87%", "motion": "stretches La–O"}, {"frequency_cm-1": 268, "symmetry": "A1 (∥ c)", "relative_intensity": 36, "raman_active": true, "kinetic_energy": "O 96%", "motion": "stretches La–O"}, {"frequency_cm-1": 271, "symmetry": "A2", "relative_intensity": null, "raman_active": true, "kinetic_energy": "O 95%", "motion": "stretches La–O"}, {"frequency_cm-1": 274, "symmetry": "B2 (∥ b)", "relative_intensity": 24, "raman_active": true, "kinetic_energy": "O 95%", "motion": "turns TiO₄ groups"}, {"frequency_cm-1": 275, "symmetry": "A1 (∥ c)", "relative_intensity": 72, "raman_active": true, "kinetic_energy": "O 90%", "motion": "stretches La–O"}, {"frequency_cm-1": 275, "symmetry": "B1 (∥ a)", "relative_intensity": 13, "raman_active": true, "kinetic_energy": "O 93%", "motion": "stretches La–O"}, {"frequency_cm-1": 288, "symmetry": "B2 (∥ b)", "relative_intensity": 35, "raman_active": true, "kinetic_energy": "O 79%, Ti 15%", "motion": "bends TiO₄ groups"}, {"frequency_cm-1": 290, "symmetry": "B1 (∥ a)", "relative_intensity": 18, "raman_active": true, "kinetic_energy": "O 95%", "motion": "stretches La–O"}, {"frequency_cm-1": 292, "symmetry": "A2", "relative_intensity": null, "raman_active": true, "kinetic_energy": "O 97%", "motion": "stretches La–O"}, {"frequency_cm-1": 303, "symmetry": "A2", "relative_intensity": null, "raman_active": true, "kinetic_energy": "O 95%", "motion": "stretches La–O"}, {"frequency_cm-1": 325, "symmetry": "A1 (∥ c)", "relative_intensity": 34, "raman_active": true, "kinetic_energy": "O 96%", "motion": "stretches La–O"}, {"frequency_cm-1": 331, "symmetry": "B1 (∥ a)", "relative_intensity": 22, "raman_active": true, "kinetic_energy": "O 98%", "motion": "stretches La–O"}, {"frequency_cm-1": 347, "symmetry": "B2 (∥ b)", "relative_intensity": 0, "raman_active": true, "kinetic_energy": "O 98%", "motion": "stretches La–O"}, {"frequency_cm-1": 348, "symmetry": "A2", "relative_intensity": null, "raman_active": true, "kinetic_energy": "O 96%", "motion": "bends TiO₄ groups"}, {"frequency_cm-1": 360, "symmetry": "A1 (∥ c)", "relative_intensity": 41, "raman_active": true, "kinetic_energy": "O 72%, Ti 27%", "motion": "bends TiO₄ groups"}, {"frequency_cm-1": 381, "symmetry": "B1 (∥ a)", "relative_intensity": 2, "raman_active": true, "kinetic_energy": "O 94%"}, {"frequency_cm-1": 382, "symmetry": "B2 (∥ b)", "relative_intensity": 18, "raman_active": true, "kinetic_energy": "O 86%", "motion": "bends TiO₄ groups"}, {"frequency_cm-1": 413, "symmetry": "A2", "relative_intensity": null, "raman_active": true, "kinetic_energy": "O 94%", "motion": "stretches La–O"}, {"frequency_cm-1": 414, "symmetry": "B2 (∥ b)", "relative_intensity": 100, "raman_active": true, "kinetic_energy": "O 86%", "motion": "stretches Ti–O antisymmetrically"}, {"frequency_cm-1": 465, "symmetry": "A1 (∥ c)", "relative_intensity": 0, "raman_active": true, "kinetic_energy": "O 88%"}, {"frequency_cm-1": 470, "symmetry": "B2 (∥ b)", "relative_intensity": 2, "raman_active": true, "kinetic_energy": "O 95%", "motion": "stretches La–O"}, {"frequency_cm-1": 487, "symmetry": "B2 (∥ b)", "relative_intensity": 0, "raman_active": true, "kinetic_energy": "O 73%, Ti 26%"}, {"frequency_cm-1": 492, "symmetry": "A1 (∥ c)", "relative_intensity": 33, "raman_active": true, "kinetic_energy": "O 76%, Ti 21%", "motion": "stretches Ti–O antisymmetrically"}, {"frequency_cm-1": 506, "symmetry": "B1 (∥ a)", "relative_intensity": 37, "raman_active": true, "kinetic_energy": "O 97%", "motion": "stretches La–O"}, {"frequency_cm-1": 519, "symmetry": "A2", "relative_intensity": null, "raman_active": true, "kinetic_energy": "O 93%", "motion": "stretches La–O"}, {"frequency_cm-1": 520, "symmetry": "A1 (∥ c)", "relative_intensity": 84, "raman_active": true, "kinetic_energy": "O 75%, Ti 24%", "motion": "stretches Ti–O antisymmetrically"}, {"frequency_cm-1": 565, "symmetry": "B2 (∥ b)", "relative_intensity": 0, "raman_active": true, "kinetic_energy": "O 90%", "motion": "stretches La–O"}, {"frequency_cm-1": 583, "symmetry": "A1 (∥ c)", "relative_intensity": 0, "raman_active": true, "kinetic_energy": "O 100%", "motion": "stretches Ti–O symmetrically"}, {"frequency_cm-1": 611, "symmetry": "B2 (∥ b)", "relative_intensity": 0, "raman_active": true, "kinetic_energy": "O 96%", "motion": "stretches Ti–O symmetrically"}]}}, "structure": {"cell": {"a": 9.491, "b": 11.822, "c": 5.757}, "sites": [["La", "4a", 0, 0.1045, 0], ["La", "8b", 0.1947, 0.3925, 0.0385], ["Ti", "4a", 0, 0.308, 0.5735], ["O", "4a", 0, 0.2818, 0.2435], ["O", "4a", 0, 0.4488, 0.7486], ["O", "8b", 0.1579, 0.2435, 0.7395], ["O", "8b", 0.1586, 0.0115, 0.2719]], "relaxed_in": "r²SCAN+U (U = 1.4 eV on Ti)", "starting_structure": "a calculated one from the Alexandria database"}, "ground_state": {"method": "r²SCAN+U", "program": "dft", "energy_above_hull_meV_per_atom": 75, "magnetic_order": "ferromagnetic", "kind_of_order_is_decided_in_this_method": false}, "notes_on_the_results": {"notes": ["The second strongest line, at 520 cm⁻¹, is 84% as strong as the strongest, so a small error could make them change places. No line or strength counts as a value, since the structure is unstable.", "The Born charges, as means over directions and each element's atoms, are 4.20 for La, 3.59 for Ti and −2.70 for O. A line's dipole needn't follow from the mean Born charges, since their principal values run from −3.77 to −1.88 for O.", "An imaginary frequency means that in r²SCAN+U the crystal would distort along that vibration. Moving the atoms along the vibration at 63i cm⁻¹ would lower the space group to Cc.", "The remaining notes are on the crystal's structure and ground state.", "The magnetic order is undecided, since the lowest states are too close to rank with confidence.", "The gap depends on the order: in r²SCAN+U and on the same k-points, another state, with opposed spins and no net moment, has a gap that is 0.06 eV wider."]}, "run_times": {"this_property": ["r²SCAN+U finite-difference Γ-point phonons with their ground state (20 atoms, 80 k-points, spin-polarised): 31 min on 16 vCPUs (AMD EPYC).", "r²SCAN+U single point with Berry-phase polarisation, 35 runs (20 atoms, 175 k-points, spin-polarised): 2.1 to 6.6 min each on 16 vCPUs (AMD EPYC), summing to 2.4 h.", "HSE06 single point (20 atoms, 32 k-points, spin-polarised): 7.3 min on 16 vCPUs (AMD EPYC).", "HSE06 DFPT permittivity and Born charges with their ground state (20 atoms, 32 k-points, spin-polarised): 37 min on 32 vCPUs (AMD EPYC).", "Together these used 69 vCPU-hours."]}}